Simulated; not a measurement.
{"formula": "CaAu11Al", "space_group": "C2/m", "property": "Bader charges", "method": {"name": "r²SCAN, with Bader's analysis of the density", "program": "our DFT code", "known_error": "In our tests on over 100 crystals, our DFT code's and VASP's mean charges of an element differed by 0.01 e in the median, and by about 0.3 e at most, in perchlorates, where our DFT code's match a calculation with all the electrons."}, "notes": ["Sites are numbered by element in the order of the structure's list, and are given only where an element's atoms differ by 0.05 e or more.", "A Bader charge is not an oxidation state: in a salt it's usually smaller, and in an alloy it also counts how the atoms share the space.", "Our own script averages the atoms' charges, and gives any maximum of the density on a bond between two like atoms of a non-metal or metalloid to those atoms.", "Electrons between the atoms, as in an electride, count as an atom's unless the density has a maximum there.", "The values leave out spin–orbit coupling."], "structure": {"cell": {"a": 5.524, "b": 13.277, "c": 7.076, "beta": 110.07}, "sites": [["Ca", "2a", 0, 0, 0], ["Au", "2c", 0, 0, 0.5], ["Au", "4e", 0.25, 0.25, 0], ["Au", "8j", 0.0842, 0.3949, 0.22], ["Au", "8j", 0.1685, 0.1699, 0.3496], ["Al", "2d", 0, 0.5, 0.5]], "relaxed_in": "r²SCAN", "starting_structure": "a calculated one from the Alexandria database"}, "values": {"mean_charges_e": {"Ca": 1.54, "Au": -0.32, "Al": 2.0}, "charges_of_unlike_sites_e": {"Au1": -0.43, "Au2": -0.14, "Au3": -0.45, "Au4": -0.26}, "mean_basin_volumes_Å3": {"Ca": 14.1, "Au": 20.3, "Al": 6.3}}, "ground_state": {"method": "r²SCAN", "program": "our DFT code", "energy_above_hull_meV_per_atom": 15, "magnetic_order": "none"}, "run_times": {"this_property": ["Our DFT code, r²SCAN single point with Bader charges (13 atoms, 420 k-points): 35 s on 16 vCPUs (Intel Xeon)."]}}